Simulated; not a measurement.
{"formula": "Y2Ni15Ir2", "space_group": "R-3m", "property": "Mössbauer parameters", "of": {"nucleus": "193Ir"}, "method": {"name": "r²SCAN", "program": "dft", "known_error": "These runs use the DFT code's usual PAW data, as the ground state did."}, "notes": ["The hyperfine field rests on the calculated magnetic order, leaves out its orbital and dipolar parts, which can be as large, and isn't given as a value. It has hardly been tested at this nucleus, and may be several times off.", "Spin–orbit coupling is left out, which can move the gradients at and beside Ir. In our tests it moved some heavy elements' by next to nothing, and Bi's in Bi₂Se₃ by over half.", "The gradients are those of the magnetic state, whose order, uneven filling of the orbitals or slight distortion can give a site a gradient or an asymmetry that the structure's symmetry forbids.", "The remaining notes are on the crystal's structure and ground state.", "r²SCAN can give a metal moments that are too large, or that the real one lacks, and can choose the wrong order."], "structure": {"cell": {"a": 8.288, "c": 12.148}, "sites": [["Y", "6c", 0, 0, 0.344], ["Ni", "9d", 0.5, 0, 0.5], ["Ni", "18f", 0.295, 0, 0], ["Ni", "18h", 0.1657, 0.8343, 0.4894], ["Ir", "6c", 0, 0, 0.1029]], "relaxed_in": "r²SCAN", "starting_structure": "a calculated one from the Alexandria database"}, "values": {"sites": {"Ir": {"isomer_shift_mm_per_s": 0.82, "quadrupole_splitting_mm_per_s": 1.08, "Vzz_1e21_V_per_m2": 7.0, "asymmetry": 0, "Vzz_axis": "along c (towards a neighbouring Ir)", "contact_hyperfine_field_T": null}}}, "ground_state": {"method": "r²SCAN", "program": "dft", "energy_above_hull_meV_per_atom": 43, "magnetic_order": "ferromagnetic"}, "notes_on_the_results": {"notes": ["The parameters are for atoms at rest. Velocities are for the γ ray of 73 keV. The splitting has the sign of eQVzz, for the ground level's tabulated quadrupole moment Q of +751 mb (Stone, IAEA, INDC(NDS)-0833, 2021).", "At Ir the calculation gives a contact hyperfine field of −24.6 T, counted as positive along the crystal's net spin moment.", "By Löwdin's projections in the DFT code, Ir's d orbitals hold 8.08 electrons, and dxy + dx²−y² − (dxz + dyz)/2 − dz² is +0.03, with z along the axis of Vzz. These counts move charge from anions to cations, so they compare only between sites with like neighbours, and to about 0.03 electron. A positive imbalance makes Vzz more positive, but uneven p orbitals, which aren't counted, often outweigh it.", "The isomer shift is against Ir metal, from the density at the nucleus by a straight line that is fitted to the measured shifts of 7 sites. So few sites make the known error itself unsure, and five of them are complex ions, which we calculated in salts of our own choice."]}, "run_times": {"this_property": ["r²SCAN single point with electric field gradients (19 atoms, 864 k-points, spin-polarised): 4.2 min on 16 vCPUs (Intel Xeon).", "r²SCAN single point with electric field gradients on a coarser k-mesh as a check (19 atoms, 400 k-points, spin-polarised): 87 s on 16 vCPUs (Intel Xeon).", "r²SCAN single point (19 atoms, 400 k-points, spin-polarised): 1.9 min on 16 vCPUs (Intel Xeon).", "Together these used 2.0 vCPU-hours."]}}